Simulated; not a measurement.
{"formula": "MgMn3Ru3As4", "space_group": "P-6m2", "property": "Bader charges", "method": {"name": "r²SCAN, with Bader's analysis of the density", "program": "our DFT code", "known_error": "In our tests on over 100 crystals, our DFT code's and VASP's mean charges of an element differed by 0.01 e in the median, and by about 0.3 e at most, in perchlorates, where our DFT code's match a calculation with all the electrons."}, "notes": ["Sites are numbered by element in the order of the structure's list, and are given only where an element's atoms differ by 0.05 e or more.", "A Bader charge is not an oxidation state: in a salt it's usually smaller, and in an alloy it also counts how the atoms share the space.", "Our own script averages the atoms' charges, and gives any maximum of the density on a bond between two like atoms of a non-metal or metalloid to those atoms.", "Electrons between the atoms, as in an electride, count as an atom's unless the density has a maximum there.", "The remaining notes are on the crystal's structure and ground state.", "r²SCAN can give a metal moments that are too large, or that the real one lacks, and can choose the wrong order."], "structure": {"cell": {"a": 7.388, "c": 3.571}, "sites": [["Mg", "1a", 0, 0, 0], ["Mn", "3j", 0.5408, 0.4592, 0], ["Ru", "3k", 0.2012, 0.7988, 0.5], ["As", "1c", "1/3", "2/3", 0], ["As", "3k", 0.8245, 0.1755, 0.5]], "relaxed_in": "r²SCAN", "starting_structure": "a calculated one from the Open Quantum Materials Database"}, "values": {"mean_charges_e": {"Mg": 1.66, "Mn": 0.78, "Ru": -0.37, "As": -0.73}, "charges_of_unlike_sites_e": {"As1": -0.31, "As2": -0.87}, "mean_basin_volumes_Å3": {"Mg": 6.0, "Mn": 11.2, "Ru": 17.9, "As": 18.8}}, "ground_state": {"method": "r²SCAN", "program": "our DFT code", "energy_above_hull_meV_per_atom": 59, "magnetic_order": "ferromagnetic"}, "run_times": {"this_property": ["Our DFT code, r²SCAN single point with Bader charges (11 atoms, 784 k-points, spin-polarised): 54 s on 16 vCPUs (AMD EPYC)."]}}